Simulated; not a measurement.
{"formula": "AgAuCl4", "space_group": "C2/c", "property": "point defect", "of": {"defect": "Mn on Ag's site"}, "method": {"name": "DD-RSH-CAM supercell at one k-point, with the atoms held where r²SCAN+rVV10 left them after a search in PBEsol, and corrected for its size", "program": "VASP 6.6.1, with our DFT code for the band gap and the permittivities, and pydefect 0.10.1 for the correction", "known_error": "Only four levels of V to Ni in semiconductors were checked, which were 0.5 eV from measured ones on average and up to 1.2."}, "notes": ["Charges from +4 to −2 were calculated, in a supercell of 60 atoms whose images lie 11.8 Å apart. There, at one mean-value k-point, away from Γ, VASP relaxed 41 defect structures with PBEsol, and then, with r²SCAN+rVV10, the best at each charge that the defect held. A relaxation stops, often at its first step in the second functional, once it is predicted to gain under 4 meV more in the first or 8 meV in the second, and that gain is counted. One that runs out of steps may have up to 50 meV left. The size correction (after Kumagai and Oba) uses a static permittivity of 5.8 to 8.4 by axis.", "Only the nearest neighbours are listed, so longer bonds may be left out.", "The remaining notes are on the crystal's structure and ground state.", "r²SCAN+rVV10 puts Cu's and Ag's filled d levels too high, so such a compound's gap is typically 1 to 2 eV too narrow, and can close."], "caution": "Some of these results are doubtful; see the notes after them.", "values": {"host_band_gap_eV": 2.89, "stable_charges": [1, 0, -1], "further_charges_may_be_stable": true, "transition_levels": [{"charges": "+1/0", "above_valence_band_eV": 2.19, "below_conduction_band_eV": 0.71}, {"charges": "0/-1", "above_valence_band_eV": 2.41, "below_conduction_band_eV": 0.48}]}, "structure": {"cell": {"a": 12.405, "b": 4.024, "c": 13.041, "beta": 117.84}, "sites": [["Ag", "4e", 0, 0.4836, 0.25], ["Au", "4a", 0, 0, 0], ["Cl", "8f", 0.1206, 0.016, 0.4087], ["Cl", "8f", 0.1404, 0.3197, 0.6502]], "relaxed_in": "r²SCAN+rVV10", "starting_structure": "a measured one from the Crystallography Open Database"}, "ground_state": {"method": "r²SCAN+rVV10", "program": "our DFT code", "energy_above_hull_meV_per_atom": 0, "magnetic_order": "none"}, "notes_on_the_results": {"notes": ["VASP then ran DD-RSH-CAM on five of the defect's structures and on the perfect cell, with the atoms held. Those are the states that were stable in r²SCAN or might become so, with any other spin that lay lowest in PBEsol but that neither of the two could hold, and the hybrid hasn't tested any other charge. The valence-band top is the perfect cell's highest level, moved by r²SCAN's step from its k-point to the true top, and the gap of 2.9 eV is DD-RSH-CAM's by our DFT code. These values leave out spin–orbit coupling, which widens the ground state's gap by 0.03 eV. DD-RSH-CAM's share of exact exchange falls from 100% at short range to 21% at long range, which is the inverse of the crystal's electronic permittivity, and is half way between at 0.4 Å. Where a band edge is made of d levels whose shell isn't full, DD-RSH-CAM's gap can be far too wide: by 1 to 3 eV in the monoxides from MnO to NiO (Liu et al., 2020, J. Phys.: Condens. Matter 32, 015502). In our tests it is 0.7 eV too wide in TiO₂, whose shell is empty, and in LiCoO₂, whose cobalt has no moment, it is 6.5 eV where HSE06 gives 4.2.", "As the Fermi level rises through the gap, the defect's charge goes from +1 to 0, then −1. (+1/0) lies 2.19 eV above the valence-band top and 0.71 eV below the conduction-band bottom. (0/−1) lies 2.41 eV above the valence-band top and 0.48 eV below the conduction-band bottom.", "Counting from the valence-band top, the study from r²SCAN+rVV10's energies, in HSE06's gap of 1.8 eV, has (+1/0) at 1.56 eV. That puts (+1/0) 0.21 eV below HSE06's conduction-band bottom.", "At a charge of +1, with five unpaired electrons and 98% of the atoms' spin on one Mn, it has 6 Cl at 2.53 to 2.63 Å, where Ag had 6 Cl at 2.68 to 2.87 Å, and lies 0.3 Å off the site. At a charge of 0, with four unpaired electrons and 84% of the atoms' spin on one Mn, it has 6 Cl at 2.51 to 2.60 Å, where Ag had 6 Cl at 2.68 to 2.87 Å, and lies 0.3 Å off the site. At a charge of −1, with five unpaired electrons and 72% of the atoms' spin on one Mn, it has 6 Cl at 2.48 to 2.61 Å, where Ag had 6 Cl at 2.68 to 2.87 Å, and lies 0.3 Å off the site.", "At a charge of 0, DD-RSH-CAM leaves a force of 1.0 eV/Å, net of any in the perfect cell, on an atom, so that state might gain up to some tenths of an eV by relaxing.", "At a charge of 0 at least one starting structure didn't settle, or rearranged the whole cell, and is left out. Where Mn has a partly filled d or f shell, its levels are less sure, since its structures and spins come from semilocal functionals, and a hybrid too can misplace such a shell.", "These further numbers aren't settled. A state at a charge of +2 isn't counted, since a carrier is held only weakly or loosely, and a distortion that wasn't calculated might trap it. If it is counted, then by DD-RSH-CAM's own states, at +2, +1, 0, −1 and −2, (+2/+1) lies 0.17 eV above the valence-band top. The energy of so spread a hole depends on the cell. At its one k-point, the perfect crystal's highest filled level lies 0.18 eV below the valence-band top, and the hole gains up to 0.33 eV by exchange with itself.", "The charge 0 is stable by only 0.11 eV, which is within this method's error, so it may not be stable at all."]}, "run_times": {"this_property": ["Our DFT code, r²SCAN DFPT permittivity and Born charges with their ground state (12 atoms, 162 k-points, further k-points of its own for the field's response): 59 s on 16 vCPUs (AMD EPYC).", "Our DFT code, RPA@r²SCAN dielectric matrix at one q-point with its ground state (12 atoms, 3 k-points, 1,201 empty bands, 150 eV screening cutoff): 24 s on 16 vCPUs (Intel Xeon).", "Our DFT code, DD-RSH-CAM single point (12 atoms, 64 k-points): 3.2 min on 16 vCPUs (Intel Xeon).", "Our DFT code, DD-RSH-CAM's screened stand-in single point with band energies (12 atoms, 64 k-points, bands at 1 k-point): 3.1 min on 16 vCPUs (Intel Xeon).", "Our DFT code, r²SCAN single point, 2 runs (12 atoms): 18 s (36 k-points) and 40 s (162 k-points) on 4 vCPUs (AMD EPYC).", "Our DFT code, r²SCAN single point with band energies (12 atoms, 108 k-points, bands at 146 k-points): 13 s on 16 vCPUs (AMD EPYC).", "Our DFT code, r²SCAN single point with band energies (12 atoms, 108 k-points, bands at 5 k-points): 27 s on 4 vCPUs (AMD EPYC).", "Our DFT code, HSE06 single point with band energies (12 atoms, 64 k-points, bands at 1 k-point): 3.6 min on 16 vCPUs (Intel Xeon).", "Our DFT code, r²SCAN single point with band energies (12 atoms, 100 k-points, bands at 4 k-points): 12 s on 4 vCPUs (Intel Xeon).", "Our DFT code, r²SCAN DFPT Γ-point phonons, permittivity and Born charges with their ground state (12 atoms, 162 k-points, further k-points of its own for the field's response): 90 s on 16 vCPUs (Intel Xeon).", "pydefect, finite-size charge corrections, 42 runs: 1 to 5 s each on 4 vCPUs, summing to 1.8 min.", "Its runs, timed or not, include those on the perfect crystal, and the semilocal search for the defect's structures."]}}